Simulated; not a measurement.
{"formula": "Li2MoCl6", "space_group": "R-3", "property": "electric field gradients and quadrupole couplings", "method": {"name": "r²SCAN+U+rVV10 (U = 2.7 eV on Mo)", "program": "dft", "known_error": "In our tests on 74 crystals, none a known magnet or with a U, 83 quadrupole couplings lay typically 10% from the measured ones, but small ones can be far off, and in four salts with nearly degenerate d orbitals Fe's Mössbauer splittings were mostly 1.6 to 3 times too large."}, "notes": ["The gradients are for atoms at rest. Vzz is the tensor's principal value of largest size. A coupling is the size of eQVzz/h, for the isotope's tabulated quadrupole moment Q (Stone, IAEA, INDC(NDS)-0833, 2021).", "The gradients are those of the magnetic state, whose order, uneven filling of the orbitals or slight distortion can give a site a gradient or an asymmetry that the structure's symmetry forbids. Where it makes a site's atoms differ, the largest is given. An NQR line leaves out the hyperfine field of that order, which would split it.", "The remaining notes are on the crystal's structure and ground state.", "r²SCAN+U+rVV10 can choose the wrong magnetic order, or give one to a crystal that really has none."], "caution": "The crystal's structure or ground state is in some doubt; see the notes after the results.", "structure": {"cell": {"a": 6.225, "c": 17.212}, "sites": [["Li", "6c", 0, 0, 0.3326], ["Mo", "3a", 0, 0, 0], ["Cl", "18f", -0.002, 0.3162, 0.9206]], "relaxed_in": "r²SCAN+U+rVV10 (U = 2.7 eV on Mo)", "starting_structure": "a calculated one, made by putting other elements into a structure from the Materials Project or the Crystallography Open Database and relaxing it with the learned potential PET-OMat"}, "values": {"sites": {"Li": {"Vzz_1e21_V_per_m2": -0.011, "asymmetry": 0.0, "isotope": "7Li", "quadrupole_coupling_size_MHz": 0.011, "highest_NQR_line_MHz": 0.005}, "Mo": {"Vzz_1e21_V_per_m2": 16.2, "asymmetry": 0.0, "isotope": "95Mo", "quadrupole_coupling_size_MHz": 8.62, "highest_NQR_line_MHz": 2.59}, "Cl": {"Vzz_1e21_V_per_m2": 10.8, "asymmetry": 0.33, "Vzz_axis": "towards a neighbouring Mo", "isotope": "35Cl", "quadrupole_coupling_size_MHz": 21.3, "highest_NQR_line_MHz": 10.9}}}, "ground_state": {"method": "r²SCAN+U+rVV10", "program": "dft", "energy_above_hull_meV_per_atom": 0, "magnetic_order": "ferromagnetic"}, "notes_on_the_results": {"notes": ["By Löwdin's projections, Cl's p orbital along the axis of Vzz holds 1.69 electrons, and the two across it 1.89 each on average. These counts move charge from anions to cations, so they compare only between sites with like neighbours, and to about 0.03 electron. In our tests such counts followed large changes of a gradient, but not always those of about 10%.", "The remaining notes are on the crystal's structure and ground state.", "The electrons with a U may settle in several states, and this is the lowest that a search found in this cell.", "The gap in r²SCAN+U+rVV10 may be too narrow, but a U on Mo or W can also open a gap in a crystal that is really a metal."]}, "run_times": {"this_property": ["r²SCAN+U+rVV10 single point with electric field gradients (9 atoms, 256 k-points, spin-polarised): 13 s on 16 vCPUs (Intel Xeon).", "r²SCAN+U+rVV10 single point (9 atoms, 256 k-points, spin-polarised): 18 s on 16 vCPUs (AMD EPYC).", "Together these used 8.3 vCPU-minutes."]}}